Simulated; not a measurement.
{"formula": "Na2Zn3(SeO3)4", "space_group": "C2/c", "property": "relaxed structure and ground state", "method": {"name": "r²SCAN", "program": "VASP 6.6.1", "in_general": "The crystal is relaxed with density functional theory in VASP, a plane-wave PAW code, using r²SCAN, a meta-GGA functional, with spin. DFT starts from a learned potential's guess (PET-MAD or PET-OMat) where that lies near the starting structure, and from the starting structure too where the guess goes far. A few collinear magnetic orders are tried wherever a moment survives, and the relaxation keeps the starting symmetry unless such an order lowers it. All this is at 0 K, for perfectly ordered crystals, without zero-point energy, spin–orbit coupling, a Hubbard U or long-range dispersion forces. VASP gives the energies, forces and stresses, and our own optimiser moves the atoms and the cell, with the stress corrected for the finite cutoff."}, "structure": {"cell": {"a": 12.173, "b": 6.711, "c": 14.563, "beta": 90.28}, "sites": [["Na", "8f", 0.1266, 0.1342, 0.4652], ["Zn", "4e", 0, 0.2297, 0.25], ["Zn", "8f", 0.0066, 0.3124, 0.8677], ["Se", "8f", 0.1405, 0.3297, 0.0681], ["Se", "8f", 0.1824, 0.1021, 0.7318], ["O", "8f", 0.0302, 0.3999, 0.1402], ["O", "8f", 0.0676, 0.2101, 0.9844], ["O", "8f", 0.0995, 0.0871, 0.6367], ["O", "8f", 0.1272, 0.31, 0.7803], ["O", "8f", 0.1288, 0.0877, 0.2973], ["O", "8f", 0.1748, 0.4509, 0.5241]], "relaxed_in": "r²SCAN", "starting_structure": "a measured one from the Crystallography Open Database", "before_relaxation": {"space_group": "C2/c", "cell": {"a": 12.141, "b": 6.731, "c": 14.552, "beta": 90.17}, "sites": [["Na", "8f", 0.1274, 0.1345, 0.463], ["Zn", "4e", 0, 0.2201, 0.25], ["Zn", "8f", 0.005, 0.3173, 0.8678], ["Se", "8f", 0.1392, 0.3296, 0.0681], ["Se", "8f", 0.1821, 0.1061, 0.7315], ["O", "8f", 0.0286, 0.393, 0.1397], ["O", "8f", 0.0703, 0.2133, 0.9828], ["O", "8f", 0.1, 0.0855, 0.6373], ["O", "8f", 0.1248, 0.3113, 0.7776], ["O", "8f", 0.1312, 0.0825, 0.2971], ["O", "8f", 0.1694, 0.4487, 0.5275]]}}, "values": {"volume_Å3_per_atom": 14.16, "density_g_per_cm3": 4.19, "formation_energy_eV_per_atom": -1.314, "cohesive_energy_eV_per_atom": 3.71, "band_gap_eV": 4.07, "least_direct_gap_eV": 4.2, "magnetic_order": "none"}, "measured": ["Measured at 293 K: a = 12.141 Å, b = 6.731 Å, c = 14.552 Å and β = 90.17° (Lü et al., Journal of Solid State Chemistry, 2016; COD 1560651). The relaxed volume is the same. In the measured cell, the relaxed fractional coordinates put every atom within 0.09 Å of its measured place."], "notes_on_the_results": {"notes": ["Relaxed Na₂Zn₃(SeO₃)₄: space group C2/c, 42 atoms in the primitive cell, 14.16 Å³ per atom, 4.19 g/cm³", "Neighbours: Na has 7 O (6 at 2.36 to 2.54 and 1 at 3.03 Å) [1 more O at 3.46 Å]. Zn1 has 4 O (2 at 1.96 and 2 at 2.00 Å) [ZnO₄ tetrahedron, angles 98 to 122°]. Zn2 has 5 O (4 at 1.95 to 1.99 and 1 at 2.69 Å) [1 more O at 2.87 Å]. Se1 and Se2 have 3 O at 1.66 to 1.77 Å [SeO₃ trigonal pyramid]. O1 has 1 Se at 1.77 Å, 2 Zn at 1.98 and 2.00 Å and 1 Na at 3.03 Å. O2 has 1 Se at 1.71 Å, 1 Zn at 1.97 Å (Se–O–Zn 130°) and 2 Na at 2.44 and 2.53 Å. O3 and O5 have 1 Se at 1.71 to 1.72 Å, 1 Zn at 1.96 to 1.99 Å (Se–O–Zn 111 to 118°) and 1 Na at 2.47 to 2.54 Å. O4 has 1 Se at 1.70 Å and 2 Zn at 1.95 and 2.69 Å. O6 has 1 Se at 1.66 Å and 2 Na at 2.36 and 2.49 Å. The shortest Na–Zn distance is 3.17 Å, Zn–Zn 3.43 Å and Na–Na 3.53 Å.", "Formation energy: −1.314 eV per atom, from bcc Na (space group Im-3m), hcp Zn (space group P6_3/mmc), trigonal Se (space group P3_121) and O₂ molecules.", "Magnetism: no moments survive from a start with parallel spins.", "Band gap (r²SCAN): 4.07 eV, indirect, from the zone-boundary point k = (1, 0, 0) to a point near k = (0, 0.23, 0). The least direct gap is 4.20 eV, at a point near k = (0.88, 0, −0.3). Here k is in the reciprocal axes of the conventional cell."]}, "run_times": {"this_calculation": ["The learned potential PET-MAD, first guess at the structure, which DFT may not use (42 atoms): 13 s on 4 vCPUs (Intel Xeon).", "VASP, r²SCAN single point, 2 runs (42 atoms): 7.7 min (9 k-points, spin-polarised, light settings) and 18 min (50 k-points) on 16 vCPUs (AMD EPYC).", "The learned potential PET-OMat, finite-difference Hessian to precondition DFT's relaxation (42 atoms): 19 s on 4 vCPUs (AMD EPYC).", "VASP, r²SCAN relaxation (42 atoms, 9 k-points, 4 steps): 18 min on 16 vCPUs (AMD EPYC).", "VASP, r²SCAN single point with band energies (42 atoms, 16 k-points, bands at 120 k-points): 63 min on 16 vCPUs (AMD EPYC).", "Together these used 28 vCPU-hours."]}}